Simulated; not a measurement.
{"formula": "Ta4GaC3", "space_group": "P6_3/mmc", "property": "surface energy and work function", "of": {"face": "(0 0 0 1)", "terminations": ["Ta, with C at 1.19 Å beneath it as cut", "Ga, with Ta at 2.16 Å beneath it as cut"]}, "method": {"name": "r²SCAN on a slab", "program": "dft", "known_error": "In our r²SCAN tests, work functions were 0.2 eV too low on average and up to 0.7 (37 faces of 16 crystals), and five elements' mean surface energies within 21% of measurement; compounds' are untested."}, "notes": ["The surface stress is rough: in our test on one face of a metal, it went from 0.8 to 1.9 N/m with the mesh and the thickness.", "The cut breaks 35.2 Ta–Ga (2.82 Å) bonds per nm², for the two new faces together.", "The slab's two sides differ, so its energy and stress are their means, and any pair of numbers is in the order of the terminations.", "The slab is bare and stoichiometric. A learned potential (PET-OMat) chose its cut and starting positions, from which r²SCAN relaxed it, with its middle held. A reconstruction may have been missed, and no other thickness was tried.", "The values leave out spin–orbit coupling."], "values": {"mean_surface_energy_J_per_m2": 2.39, "work_function_eV": [4.82, 4.48], "mean_tensile_surface_stress_averaged_over_directions_N_per_m": 2.8, "outer_atoms_move_out_from_slab_middle_A": [{"Ta": -0.02}, {"Ga": 0.06}]}, "structure": {"cell": {"a": 3.137, "c": 23.811}, "sites": [["Ta", "4e", 0, 0, 0.159], ["Ta", "4f", "1/3", "2/3", 0.0561], ["Ga", "2c", "1/3", "2/3", 0.25], ["C", "2a", 0, 0, 0], ["C", "4f", "1/3", "2/3", 0.6092]], "relaxed_in": "r²SCAN", "starting_structure": "a calculated one, made by putting other elements into a structure from the Materials Project or the Crystallography Open Database and relaxing it with the learned potential PET-OMat", "slab": {"atoms": 16, "thickness_A": 23.8, "surface_cell": {"a": 3.14, "b": 3.14, "gamma": 120.0}}}, "ground_state": {"method": "r²SCAN", "program": "dft", "energy_above_hull_meV_per_atom": 0, "magnetic_order": "none"}, "run_times": {"this_property": ["The learned potential PET-OMat, first guess at the structure, which DFT may not use (16 atoms): 15 s on 4 vCPUs (AMD EPYC).", "The learned potential PET-OMat, screening and relaxations of candidate slabs, 4 runs: from 29 s (at most 112 atoms, 1 face) to 2.2 min (at most 112 atoms, 12 faces) on 16 vCPUs, summing to 5.1 min.", "r²SCAN relaxation in a fixed cell, 3 runs (cell with vacuum): from 13 s (16 atoms, 144 k-points, 5 steps) to 3.9 min (64 atoms, 24 k-points, 7 steps) on 16 vCPUs (AMD EPYC), summing to 5.4 min.", "r²SCAN single point, 6 runs: from 9 s (16 atoms, 972 k-points) to 4.2 min (64 atoms, 54 k-points, cell with vacuum) on 16 vCPUs (AMD EPYC), summing to 7.1 min.", "Together these used 4.7 vCPU-hours.", "These runs were for 3 cuts of its faces together."]}}